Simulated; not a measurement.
{"material": "amorphous Si₄₉Al₁₇B₁₇Ca₁₇ oxide", "nominal_atomic_percent": {"Al": 6.39, "B": 6.39, "Ca": 6.39, "O": 62.41, "Si": 18.42}, "how_its_cells_were_made": "The learned potential PET-MAD-S 1.6 cooled 6 melts of about 99 atoms (starting temperature 4000 to 4500 K) at 110 to 120 K/ps, with its pressure corrected to DFT's, to 45% of their starting temperature, and then to 300 K in a few ps. VASP, in r²SCAN+rVV10 without spin, then relaxed each glass's atoms and volume at 0 K. Springs kept the hot anions from pairing. So fast a quench leaves more disorder than a real glass has, and the composition may really crystallise or unmix.", "cell": "Number 5 of 6. One cell's values scatter about the glass's.", "atoms_in_the_cell": {"Al": 7, "B": 7, "Ca": 6, "O": 63, "Si": 18}, "structure": {"method": "A learned potential's quench, last relaxed in r²SCAN+rVV10 by our DFT code.", "cubic_cell_side_angstrom": 11.055, "positions_angstrom": {"Al": [[5.64, 5.56, 9.09], [3.9, 1.11, 5.11], [7.0, 9.71, 5.06], [4.61, 9.74, 3.49], [10.41, 8.03, 7.42], [0.85, 4.17, 2.93], [8.82, 5.6, 8.51]], "B": [[7.54, 7.25, 3.75], [5.11, 10.55, 0.62], [0.2, 10.73, 8.53], [10.35, 6.53, 2.83], [10.19, 8.09, 4.72], [4.9, 0.61, 9.3], [7.47, 0.13, 3.2]], "Ca": [[10.15, 2.15, 8.44], [10.99, 10.54, 0.59], [2.0, 0.77, 2.65], [1.79, 9.75, 5.93], [0.01, 5.36, 6.21], [0.24, 5.36, 10.55]], "O": [[8.42, 8.32, 0.2], [1.05, 7.57, 6.68], [9.92, 1.7, 0.67], [0.1, 3.08, 6.55], [7.74, 1.06, 2.29], [7.63, 8.12, 4.76], [5.4, 1.38, 5.93], [3.38, 10.69, 4.28], [7.26, 6.52, 8.71], [10.59, 9.42, 4.97], [6.7, 4.04, 5.62], [6.27, 10.62, 3.54], [2.14, 6.25, 11.04], [3.49, 7.81, 6.42], [7.53, 5.66, 0.69], [7.75, 2.11, 7.07], [10.17, 7.76, 3.39], [2.49, 4.56, 3.28], [9.94, 7.29, 5.75], [4.72, 4.92, 7.78], [3.62, 2.19, 3.75], [6.88, 9.22, 9.41], [3.85, 8.36, 2.73], [6.15, 9.67, 0.82], [9.1, 3.04, 4.97], [0.29, 3.14, 9.93], [8.97, 4.57, 9.93], [10.35, 6.45, 8.39], [7.65, 2.84, 0.48], [3.44, 8.58, 0.02], [2.68, 0.88, 6.35], [3.55, 3.85, 5.65], [5.98, 0.89, 8.52], [7.6, 7.69, 2.45], [8.44, 10.68, 4.09], [10.49, 0.82, 5.36], [6.36, 4.21, 9.85], [5.1, 0.36, 10.64], [3.62, 0.58, 8.83], [2.24, 5.42, 7.25], [1.35, 1.33, 0.64], [0.29, 9.61, 7.77], [1.07, 0.79, 8.26], [10.35, 11.0, 9.47], [0.41, 3.81, 1.31], [8.82, 4.53, 7.13], [5.12, 4.44, 3.61], [7.41, 5.88, 3.91], [1.65, 9.64, 1.71], [7.17, 10.62, 6.52], [5.28, 9.01, 5.03], [9.84, 6.44, 1.52], [4.71, 6.59, 10.07], [4.13, 10.55, 1.62], [2.61, 7.58, 8.85], [5.34, 6.33, 5.39], [5.97, 8.12, 7.29], [10.95, 5.53, 3.5], [8.15, 11.05, 0.0], [0.49, 2.75, 3.9], [2.84, 2.95, 8.01], [8.72, 8.48, 7.73], [10.75, 0.04, 2.82]], "Si": [[5.06, 7.76, 6.02], [6.14, 5.16, 4.61], [2.39, 7.05, 7.38], [7.28, 8.16, 8.25], [7.62, 4.3, 10.81], [10.63, 2.45, 5.19], [3.41, 4.24, 7.2], [7.43, 9.58, 10.87], [3.23, 7.13, 10.33], [3.67, 3.8, 4.01], [8.35, 1.42, 0.82], [10.11, 10.8, 4.2], [3.11, 9.09, 1.5], [6.53, 0.96, 6.98], [8.3, 6.99, 1.18], [8.08, 3.45, 6.18], [0.32, 2.5, 0.34], [2.55, 1.36, 7.88]]}}, "density": {"method": "The volume that VASP's r²SCAN+rVV10 gave after the learned potential's quench.", "known_error": "It was 4% from the measured density (root mean square) in 45 oxide glasses and dense films.", "g_per_cm3": 2.48}, "thermal_conductivity": {"method": "Calculated by the harmonic theory of Allen and Feldman, in r²SCAN+rVV10 without spin, by our plane-wave PAW DFT code. That relaxed the cell's atoms again at its volume, to 0.003 eV/Å, and found its force constants by perturbation theory, at 500 eV and Γ. They were interpolated to 4×4×4 wavevectors, with the long-ranged forces of the Born charges. A mode's diffusivity sums its couplings to the others by the heat flux, and we gave that sum's delta function a Gaussian's standard deviation of 1.5 meV, which is four spacings of the lower half of the modes. The modes have Bose–Einstein statistics, and the structure is frozen at every temperature. Anharmonicity, the long free paths of sound waves, any electrons' heat and a film's interfaces are left out.", "known_error": "It usually reads low, and it failed its check on films. For about 55 bulk oxide glasses at room temperature, it gave a median 0.8 of the measured value, and 0.65 to 1.1 for eight in ten. About a quarter of those were measured as diffusivities, which we multiplied by our own heat capacities. For 19 oxide and nitride films the median was 0.8 too, but that range was 0.5 to 1.6, and it predicted the changes between one laboratory's films no better than assuming none. In–Zn and In–Ga–Zn oxides read 0.45 to 0.75, and no oxide of Hf or Zr could be checked. Other temperatures are nearly unchecked, and the cold values can be much lower still, as Si₃N₄'s was at 100 K.", "at_300_k_w_per_m_k": 0.892, "along_x_y_and_z_at_300_k_w_per_m_k": [0.798, 1.03, 0.843], "by_temperature_w_per_m_k": {"100 K": 0.455, "150 K": 0.628, "200 K": 0.747, "250 K": 0.831, "300 K": 0.892, "400 K": 0.974, "500 K": 1.02, "600 K": 1.06}}, "dielectric_response": {"method": "Perturbation theory in r²SCAN+rVV10 by our DFT code, on a shifted 2×2×2 mesh, with the ions' part from the harmonic modes at Γ. One soft mode can dominate that part in a cell.", "known_error": "These weren't themselves checked against measurements. In 356 oxide cells both constants were a median 2% above those of a method in VASP, whose static constant erred by about 25% against measured oxides. That one was 1.6 to 1.8 times too high for five of nine films with much La or Zr, and only 0.4 to 0.6 of the four highest measured constants, those of Nb₂O₅, SrTa₂O₆, LaLuO₃ and a bismuth borate.", "electronic_dielectric_constant": 2.41, "static_dielectric_constant": 5.84, "mean_born_charges_e": {"Al": 2.7, "B": 2.24, "Ca": 2.34, "O": -1.69, "Si": 3.2}}, "run_times": ["r²SCAN+rVV10 relaxation, perturbation theory with a field and Allen–Feldman sums in our DFT code (101 atoms): 422 s on 16 vCPUs (AMD EPYC)."]}